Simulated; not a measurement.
{"formula": "Cu2CdCl4", "space_group": "P-42m", "property": "refractive index and optical absorption", "method": {"name": "r²SCAN by independent particles, moved to HSE06's gap, without excitons, local fields, phonons or spin–orbit coupling", "program": "dft", "known_error": "In our tests on 54 crystals with direct gaps over 1.2 eV, it missed the refractive index measured below the gap by 3% on average, while Abbe numbers were about a quarter too high, and absorption near the edge was often only half the measured."}, "notes": ["The onsets share the error of HSE06's gap. In our tests on 80 compounds of Cu or Ag, HSE06 missed the measured gap by 0.35 eV on average, and was usually too narrow.", "The remaining notes are on the crystal's structure and ground state.", "r²SCAN binds monovalent Cu in halides too weakly against divalent Cu and the metal, by 0.3 to 0.5 eV for each Cu atom in our tests against measurement. So it makes the real CuCl, CuBr and CuI unstable, and halides with less Cu too stable.", "r²SCAN puts Cu's and Ag's filled d levels too high, so such a compound's gap is typically 1 to 2 eV too narrow, and can close."], "caution": "Some of these results are doubtful; see the notes after them.", "values": {"refractive_index_at_long_wavelengths": 1.88, "electronic_permittivity": 3.54, "refractive_index_at_589_nm": 1.96, "refractive_index_at_589_nm_by_polarisation": {"across c": 1.95, "along c": 1.96}, "birefringence_at_long_wavelengths": 0.013, "birefringence_at_589_nm": 0.01, "abbe_number": null, "onset_of_direct_absorption_at_1_per_μm_eV": 2.5, "onset_above_band_gap_eV": 0.03, "onset_of_direct_absorption_at_10_per_μm_eV": 4.06, "direct_absorption_at_589_nm_per_μm": 0, "efficiency_of_an_ideal_solar_cell_0.5_μm_thick_by_direct_absorption_percent": 12.0}, "structure": {"cell": {"a": 5.374, "c": 5.671}, "sites": [["Cu", "2e", 0.5, 0, 0], ["Cd", "1b", 0.5, 0.5, 0.5], ["Cl", "4n", 0.2383, 0.2383, 0.2346]], "relaxed_in": "r²SCAN", "starting_structure": "a calculated one, made by putting other elements into a structure from the Materials Project or the Crystallography Open Database and relaxing it with the learned potential PET-OMat"}, "ground_state": {"method": "r²SCAN", "program": "dft", "energy_above_hull_meV_per_atom": 68, "magnetic_order": "none"}, "notes_on_the_results": {"notes": ["Every transition is moved up by 1.39 eV, which makes the least direct gap 2.47 eV, as in HSE06. That is also its band gap.", "The transition across r²SCAN's least direct gap, at Γ, is weak: its Kane energy 2|p|²/m is 0.55 eV, as a mean over polarisations (0.83 across c and 0.00 along c). That is summed over the 2 transitions within about 0.03 eV of the lowest. No transition at that point up to 3.0 eV higher has a mean Kane energy of 1 eV.", "Some polarisation reaches 1 per μm at 2.48 eV, and at 2.64 eV all of them do, a spread of 0.16 eV. By axis, it is first reached at 2.48 eV across c and 2.64 eV along c.", "Up to 9 eV, the mean ε₂, smoothed by 0.1 eV, has peaks of 1.2 at 4.3 eV and 3.3 at 7.5 eV.", "The mean index rises by 0.1136 from 656 to 486 nm, for an Abbe number of 8.4, which doesn't count, since the crystal absorbs at or near those wavelengths.", "Sunlight (AM1.5G) offers 6.6 mA/cm² above the band gap of 2.47 eV, of which a film 500 nm thick on a mirror, with no reflection at its front, absorbs 6.0. With only the radiative loss of a perfect absorber with that gap, a film's efficiency would be 12.0%. That is as uncertain as the absorption near the edge.", "The shift exceeds the gap that it corrects, so the strength of the absorption near the edge is uncertain.", "Spin–orbit coupling, which is left out, narrows the band gap by 0.05 eV, and may move the onsets by as much."]}, "run_times": {"this_property": ["HSE06 single point with band energies (7 atoms, 5×5×5 k-mesh, bands at 5 k-points): 25 s on 16 vCPUs (Intel Xeon).", "r²SCAN single point with independent-particle optics (7 atoms, 96 k-points, 48-point k-mesh for the optics, 74 bands, k·p interpolation between the k-points): 26 s on 4 vCPUs (Intel Xeon).", "r²SCAN single point with independent-particle optics (7 atoms, 96 k-points, 1 k-point for the optics, 11 empty bands): 12 s on 4 vCPUs (Intel Xeon).", "Together these used 9.2 vCPU-minutes."]}}